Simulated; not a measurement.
{"subject": "A step of wet etching: the Ge–Ge bond of Ge(GeH₃)(OH)F–GeH₃, attacked in water by OH⁻, with 3 further water molecules", "context": "The cluster is a free molecule that stands for one site of germanium, with no lattice to hold it. The etchant is met in TMAH, KOH and ammonia baths. Clusters and etchants are crossed systematically, so this needn't be a workable etch, and one step's rate isn't a film's etch rate.", "cluster_smiles": "[OH][Ge:1]([F])([GeH3])[GeH3:2]", "etchant_smiles": "[OH-:3]", "numbered_atoms": "1 is the centre, 2 leaves it, and 3 or an atom like it attacks. Protons on N, O, S and halogens are free to move, so the names are of the starting forms.", "total_charge": -1, "method": {"search": "A learned potential (OrbMol-v2), with a correction for the solvent that we fitted to DFT, searched at random for the complexes, intermediates and saddles, with protons passing directly or by way of the other molecules. It kept only paths on which the named etchant breaks the named bond, though a water may bind the centre too, and which leave the cluster's other bonds whole. So an attack by another of the molecules, on another bond or on a capping group may be faster. Most of that search ran on a quicker network that we taught to copy the potential, which then refined the lowest. All structures are closed shells, so no path by way of radicals, or of the solid's own electrons and holes, was searched.", "structures_and_vibrations": "B3LYP-D4 in PySCF, in a C-PCM continuum of water with SMD's radii (but at least 2 Å for metals), then converged the lowest candidates, followed each saddle downhill to both its ends by relaxations in short steps, and gave the vibrations, by differences of its forces. Its basis is def2-SVP on H to F, and def2-TZVP on heavier atoms without the main groups' f functions, with diffuse functions on N, chalcogens and halogens. Every structure, vibration and energy here is from DFT or beyond. ", "energies": "Final energies are single points by PySCF, in the def2-TZVPD basis with density fitting, in SMD's continuum of water at 25 °C, with SMD18's radii for Br and I and at least 2 Å for each metal. Elements past Kr have def2's scalar-relativistic core potentials, and there is no other relativity, no spin–orbit coupling and no counterpoise correction. The second continuum is C-PCM, with 1.2 times the van der Waals radii (1.32 Å for H, and at least 2.4 Å for metals) and no surface tensions. The values in a vacuum are on the same structures. There most ions with two or more negative charges don't bind their last electrons, which only the basis holds in. CCSD(T) is a composite estimate of its basis limit in a vacuum, with ωB97M-V's solvation energy added: Hartree–Fock in quadruple zeta, MP2's correlation extrapolated from triple and quadruple zeta (both by PySCF), and Psi4's DLPNO-CCSD(T) less its local MP2 in triple zeta, with its normal cut-offs, but for a tight one on pairs and looser ones on triples. The bases are jun-cc-pV(n+d)Z for H, B to F and Al to Cl, cc-pwCVnZ for the d block, and aug-cc-pwCVnZ less its highest diffuse shell for the heavier p block, with core potentials from Cu on. The d block's outer cores and the heavier p block's d shells are correlated, and other cores are frozen. On 14 small reactions of ours, the local approximation was 0.014 eV (0.6% of their mean size) from canonical CCSD(T) on average, and at most 0.04 eV (3%), and bound every complex a little too weakly.", "charges_and_bond_orders": "Charges, Wiberg's bond orders (both in intrinsic atomic orbitals) and frontier levels are ωB97M-V's in SMD. Atoms are numbered by their lines in that point's own structure, and angles are in degrees.", "free_energies": "A free energy adds to each method's energy the zero-point and thermal terms of a rigid rotor and harmonic oscillator, with Grimme's free-rotor entropy for soft modes, at 1 mol/L. Each state is the lowest arrangement that was found for it, with no symmetry number or entropy of conformers, so values are for one bond. Changes of conformer and of hydrogen bonds, the moves of protons away from an intermediate's centre or within the reactants' and products' complexes, and a metal's uptake of water are all taken to be fast.", "barriers_and_rates": "The barrier is the largest rise in free energy along the path, from the separate reactants, their complex, or any intermediate that is reached before that rise's top. B3LYP-D4, with estimated thermal terms, judges which minima off the path are so reached. But where such a minimum seemed deep enough to raise the barrier, and its way in lay within about 30 kJ/mol of that top, ωB97M-V at 25 °C settles it for all methods. Every method's barrier is along the path that is lowest by ωB97M-V, which needn't be its own lowest. Rates are Eyring's, with no tunnelling or recrossing. The continuum is that of pure water at 25 °C at every temperature, which is a rough stand-in for a hot or concentrated bath, and its own entropy is counted in the energy. Bringing molecules together costs a gas's entropy here, so a barrier from the separate reactants probably grows too fast with temperature, by roughly 15 kJ/mol in 100 K, and these rates give no reliable activation energy."}, "known_errors": "These calculations missed their check against measurements, in every method. On 31 measured rates of molecules in water, ωB97M-V's barriers are 13 kJ/mol (17%) off on average, which is over a hundredfold in rate. It orders 49 of 53 clearly different pairs of molecules' rates rightly, but its differences are about as far off as the measured ones are large. Against 19 etch rates of Si, Ge and their compounds, each taken as one site's barrier, it's 27 kJ/mol (30%) off, and orders only 16 of 21 clear pairs rightly, so it doesn't predict selectivities. Its 22 activation energies are 30 kJ/mol (51%) too low on average. No molecule tested an oxidation, fluoride's attack on Si, or any bond of Si or Ge but Si–O, and nothing tested HfO₂, ZrO₂, a low-k film or any III–V compound but AlN. For bonds of Ge, ωB97M-V rightly makes SiGe slower than Si in TMAH, but with a barrier 40 kJ/mol (46%) too high. That of Ge in H₂O₂ is 57 (83%) too high, which wrongly makes it slower than Si there, though it really etches far faster. Water's own path also runs in such a bath, so a barrier above water's doesn't mean that this etchant slows the step. In our own tests, three new searches in place of the one, with an earlier and less thorough way of following them up, moved 102 barriers by 4 kJ/mol (6%) on average, 13 of them by over 10, and by at most 26. Converging and vibrating the structures again in a triple-zeta basis on every atom moved 21 smaller cases' barriers by 1.2 kJ/mol (1.4%) on average, and by at most 4. The forces leave out the grid's response. Adding it, on a finer grid, moved 34 structures' free energies by 0.3 kJ/mol on average (0.4% of a typical barrier), and by at most 3.", "separate_reactants": {"about": "The zero of every level is the cluster alone at 1 mol/L, and the etchant together with its waters at 1 mol/L, each in the continuum.", "cluster": {"centre": "Ge2", "centre's_charge": 0.97, "centre's_neighbours": [{"atoms": "Ge2–Ge5", "group": "GeH₃, which leaves", "length_ang": 2.445, "bond_order": 0.94, "charge": 0.29}, {"atoms": "Ge2–O1", "group": "OH", "length_ang": 1.816, "bond_order": 0.78, "charge": -0.88, "hydrogen_bonds_accepted": 0, "angle_from_the_leaving_atom": 106}, {"atoms": "Ge2–F3", "group": "F", "length_ang": 1.824, "bond_order": 0.57, "charge": -0.61, "hydrogen_bonds_accepted": 0, "angle_from_the_leaving_atom": 105}, {"atoms": "Ge2–Ge4", "group": "GeH₃", "length_ang": 2.45, "bond_order": 0.93, "charge": 0.27, "angle_from_the_leaving_atom": 126}], "highest_filled_eV": -9.304, "lowest_empty_eV": 0.899}, "etchant_with_its_waters": {"molecules": "OH⁻ + 3 H₂O", "highest_filled_eV": -9.85}}, "mechanism": "associative: the centre takes a new group, and the bond breaks afterwards", "lowest_path_found": [{"point": "the reactants' complex", "molecules": "Ge₃H₆OF⁻ + 4 H₂O", "free_energy_at_25_C_kJ_per_mol": {"ωB97M-V": 4.4, "PBE0-D3(BJ)": 0.8, "r²SCAN-D4": -2.8, "LC-ωPBE-D3(BJ)": 5.7, "ωB97M-V in C-PCM": -0.2}, "energy_without_thermal_terms_by_ωB97M-V_kJ_per_mol": -61.5, "centre": "Ge2", "centre's_charge": 0.97, "centre's_neighbours": [{"atoms": "Ge2–Ge5", "group": "GeH₃, which leaves", "length_ang": 2.453, "bond_order": 0.92, "charge": 0.23}, {"atoms": "Ge2–O1", "group": "O", "length_ang": 1.753, "bond_order": 0.95, "charge": -0.97, "hydrogen_bonds_accepted": 3, "angle_from_the_leaving_atom": 113}, {"atoms": "Ge2–F3", "group": "F", "length_ang": 1.841, "bond_order": 0.54, "charge": -0.63, "hydrogen_bonds_accepted": 0, "angle_from_the_leaving_atom": 103}, {"atoms": "Ge2–Ge4", "group": "GeH₃", "length_ang": 2.453, "bond_order": 0.92, "charge": 0.23, "angle_from_the_leaving_atom": 120}]}, {"point": "saddle 1", "what": "Between the two ends of its descents, Ge2–O9 forms and H22 moves from O9 to O7.", "unstable_mode_per_cm": "619i", "that_mode_mostly_changes": ["O7–H22", "O9–H22"], "free_energy_at_25_C_kJ_per_mol": {"ωB97M-V": 24.2, "PBE0-D3(BJ)": 24.0, "r²SCAN-D4": 15.2, "LC-ωPBE-D3(BJ)": 28.3, "ωB97M-V in C-PCM": 11.2}, "energy_without_thermal_terms_by_ωB97M-V_kJ_per_mol": -40.2, "centre": "Ge2", "centre's_charge": 0.96, "centre's_neighbours": [{"atoms": "Ge2–Ge5", "group": "GeH₃, which leaves", "length_ang": 2.442, "bond_order": 0.93, "charge": 0.26}, {"atoms": "Ge2–O1", "group": "OH", "length_ang": 1.827, "bond_order": 0.73, "charge": -0.86, "hydrogen_bonds_accepted": 1, "angle_from_the_leaving_atom": 115}, {"atoms": "Ge2–F3", "group": "F", "length_ang": 1.893, "bond_order": 0.46, "charge": -0.67, "hydrogen_bonds_accepted": 0, "angle_from_the_leaving_atom": 97}, {"atoms": "Ge2–Ge4", "group": "GeH₃", "length_ang": 2.438, "bond_order": 0.93, "charge": 0.26, "angle_from_the_leaving_atom": 128}, {"atoms": "Ge2–O9", "group": "OH₂", "length_ang": 2.312, "bond_order": 0.26, "charge": -0.83, "hydrogen_bonds_accepted": 0, "angle_from_the_leaving_atom": 87}], "other_changing_bonds": [{"atoms": "O7–H22", "length_ang": 1.272, "bond_order": 0.38}, {"atoms": "O9–H22", "length_ang": 1.155, "bond_order": 0.48}]}, {"point": "intermediate 1", "what": "an adduct", "molecules": "Ge₃H₈O₂F⁻ + 3 H₂O", "free_energy_at_25_C_kJ_per_mol": {"ωB97M-V": -13.0, "PBE0-D3(BJ)": -4.6, "r²SCAN-D4": -12.2, "LC-ωPBE-D3(BJ)": -7.5, "ωB97M-V in C-PCM": -17.9}, "energy_without_thermal_terms_by_ωB97M-V_kJ_per_mol": -86.8, "centre": "Ge2", "centre's_charge": 0.94, "centre's_neighbours": [{"atoms": "Ge2–Ge5", "group": "GeH₃, which leaves", "length_ang": 2.438, "bond_order": 0.93, "charge": 0.26}, {"atoms": "Ge2–O1", "group": "OH", "length_ang": 1.907, "bond_order": 0.6, "charge": -0.89, "hydrogen_bonds_accepted": 1, "angle_from_the_leaving_atom": 102}, {"atoms": "Ge2–F3", "group": "F", "length_ang": 2.195, "bond_order": 0.24, "charge": -0.7, "hydrogen_bonds_accepted": 1, "angle_from_the_leaving_atom": 83}, {"atoms": "Ge2–Ge4", "group": "GeH₃", "length_ang": 2.436, "bond_order": 0.93, "charge": 0.25, "angle_from_the_leaving_atom": 126}, {"atoms": "Ge2–O6", "group": "OH", "length_ang": 1.853, "bond_order": 0.68, "charge": -0.85, "hydrogen_bonds_accepted": 1, "angle_from_the_leaving_atom": 114}]}, {"point": "saddle 2", "what": "Between the two ends of its descents, Ge2–Ge5 breaks.", "unstable_mode_per_cm": "41i", "that_mode_mostly_changes": ["Ge2–Ge5"], "free_energy_at_25_C_kJ_per_mol": {"ωB97M-V": 48.0, "PBE0-D3(BJ)": 53.9, "r²SCAN-D4": 48.5, "LC-ωPBE-D3(BJ)": 69.4, "ωB97M-V in C-PCM": 35.4}, "energy_without_thermal_terms_by_ωB97M-V_kJ_per_mol": -23.3, "centre": "Ge2", "centre's_charge": 1.36, "centre's_neighbours": [{"atoms": "Ge2–Ge5", "group": "GeH₃, which leaves", "length_ang": 3.537, "bond_order": 0.11, "charge": -0.38}, {"atoms": "Ge2–O1", "group": "OH", "length_ang": 1.802, "bond_order": 0.75, "charge": -0.88, "hydrogen_bonds_accepted": 0, "angle_from_the_leaving_atom": 74}, {"atoms": "Ge2–F3", "group": "F", "length_ang": 1.806, "bond_order": 0.57, "charge": -0.61, "hydrogen_bonds_accepted": 0, "angle_from_the_leaving_atom": 169}, {"atoms": "Ge2–Ge4", "group": "GeH₃", "length_ang": 2.437, "bond_order": 0.91, "charge": 0.28, "angle_from_the_leaving_atom": 78}, {"atoms": "Ge2–O9", "group": "OH", "length_ang": 1.797, "bond_order": 0.75, "charge": -0.85, "hydrogen_bonds_accepted": 1, "angle_from_the_leaving_atom": 87}]}, {"point": "intermediate 2", "what": "an intermediate with the bond broken and a new group on the centre", "molecules": "Ge₂H₅O₂F + GeH₃⁻ + 3 H₂O", "free_energy_at_25_C_kJ_per_mol": {"ωB97M-V": 43.6, "PBE0-D3(BJ)": 48.0, "r²SCAN-D4": 42.1, "LC-ωPBE-D3(BJ)": 62.3, "ωB97M-V in C-PCM": 32.0}, "energy_without_thermal_terms_by_ωB97M-V_kJ_per_mol": -23.3, "centre": "Ge2", "centre's_charge": 1.39, "centre's_neighbours": [{"atoms": "Ge2–Ge5", "group": "GeH₃, which leaves", "length_ang": 4.204, "bond_order": 0, "charge": -0.39}, {"atoms": "Ge2–O1", "group": "OH", "length_ang": 1.798, "bond_order": 0.76, "charge": -0.85, "hydrogen_bonds_accepted": 1, "angle_from_the_leaving_atom": 50}, {"atoms": "Ge2–F3", "group": "F", "length_ang": 1.794, "bond_order": 0.6, "charge": -0.6, "hydrogen_bonds_accepted": 0, "angle_from_the_leaving_atom": 129}, {"atoms": "Ge2–Ge4", "group": "GeH₃", "length_ang": 2.438, "bond_order": 0.91, "charge": 0.27, "angle_from_the_leaving_atom": 69}, {"atoms": "Ge2–O9", "group": "OH", "length_ang": 1.786, "bond_order": 0.79, "charge": -0.9, "hydrogen_bonds_accepted": 0, "angle_from_the_leaving_atom": 127}]}, {"point": "saddle 3", "what": "Between the two ends of its descents, H10 moves from O1 to Ge5.", "unstable_mode_per_cm": "1406i", "that_mode_mostly_changes": ["O1–H10", "Ge5–H10"], "free_energy_at_25_C_kJ_per_mol": {"ωB97M-V": 67.0, "PBE0-D3(BJ)": 66.0, "r²SCAN-D4": 50.7, "LC-ωPBE-D3(BJ)": 77.5, "ωB97M-V in C-PCM": 49.1}, "energy_without_thermal_terms_by_ωB97M-V_kJ_per_mol": 11.3, "centre": "Ge2", "centre's_charge": 1.36, "centre's_neighbours": [{"atoms": "Ge2–Ge5", "group": "GeH₄, which leaves", "length_ang": 4.115, "bond_order": 0, "charge": -0.09}, {"atoms": "Ge2–O1", "group": "O", "length_ang": 1.764, "bond_order": 0.86, "charge": -0.9, "hydrogen_bonds_accepted": 3, "angle_from_the_leaving_atom": 44}, {"atoms": "Ge2–F3", "group": "F", "length_ang": 1.817, "bond_order": 0.55, "charge": -0.62, "hydrogen_bonds_accepted": 0, "angle_from_the_leaving_atom": 104}, {"atoms": "Ge2–Ge4", "group": "GeH₃", "length_ang": 2.433, "bond_order": 0.92, "charge": 0.27, "angle_from_the_leaving_atom": 78}, {"atoms": "Ge2–O9", "group": "OH", "length_ang": 1.794, "bond_order": 0.8, "charge": -0.9, "hydrogen_bonds_accepted": 0, "angle_from_the_leaving_atom": 147}], "other_changing_bonds": [{"atoms": "O1–H10", "length_ang": 1.284, "bond_order": 0.35}, {"atoms": "Ge5–H10", "length_ang": 1.814, "bond_order": 0.59}]}, {"point": "the products' complex", "molecules": "Ge₂H₆O₃F⁻ + GeH₄ + 2 H₂O", "free_energy_at_25_C_kJ_per_mol": {"ωB97M-V": -26.8, "PBE0-D3(BJ)": -6.7, "r²SCAN-D4": -23.4, "LC-ωPBE-D3(BJ)": -20.5, "ωB97M-V in C-PCM": -35.8}, "energy_without_thermal_terms_by_ωB97M-V_kJ_per_mol": -93.8, "centre": "Ge2", "centre's_charge": 1.38, "centre's_neighbours": [{"atoms": "Ge2–Ge5", "group": "GeH₄, which leaves", "length_ang": 4.295, "bond_order": 0, "charge": 0.39}, {"atoms": "Ge2–O1", "group": "OH", "length_ang": 1.911, "bond_order": 0.55, "charge": -0.89, "hydrogen_bonds_accepted": 1}, {"atoms": "Ge2–F3", "group": "F", "length_ang": 1.98, "bond_order": 0.39, "charge": -0.7, "hydrogen_bonds_accepted": 0}, {"atoms": "Ge2–Ge4", "group": "GeH₃", "length_ang": 2.437, "bond_order": 0.89, "charge": 0.2}, {"atoms": "Ge2–O6", "group": "OH", "length_ang": 1.835, "bond_order": 0.68, "charge": -0.86, "hydrogen_bonds_accepted": 1}, {"atoms": "Ge2–O8", "group": "OH", "length_ang": 1.826, "bond_order": 0.71, "charge": -0.89, "hydrogen_bonds_accepted": 0}], "imaginary_modes_counted_as_real_per_cm": ["53i"]}], "barrier": {"at_25_C_kJ_per_mol": {"ωB97M-V": 80.0, "PBE0-D3(BJ)": 70.6, "r²SCAN-D4": 62.9, "LC-ωPBE-D3(BJ)": 85.1, "ωB97M-V in C-PCM": 67.0}, "range_over_the_methods_kJ_per_mol": 22.2, "that_range_as_percent_of_ωB97M-V's_barrier": 28, "by_ωB97M-V_it_runs": "from intermediate 1 to saddle 3", "its_parts_by_ωB97M-V_kJ_per_mol": {"energy_in_a_vacuum": 63.5, "the_continuum": 34.5, "zero_point_energy": -17.4, "thermal_enthalpy": -1.4, "minus_T_times_entropy": 0.7}, "the_same_rise_by_the_structures'_B3LYP-D4_kJ_per_mol": 77.3}, "rates": [{"celsius": 25, "barrier_by_ωB97M-V_kJ_per_mol": 80.0, "log10_of_the_rate_per_second_with_1_mol_per_L_of_etchant": {"ωB97M-V": -1.2, "PBE0-D3(BJ)": 0.4, "r²SCAN-D4": 1.8, "LC-ωPBE-D3(BJ)": -2.1, "ωB97M-V in C-PCM": 1.0}, "log10_of_the_dilute_rate_constant_from_the_separate_reactants_by_ωB97M-V_L_per_mol_s": 1.1}, {"celsius": 80, "barrier_by_ωB97M-V_kJ_per_mol": 80.3, "log10_of_the_rate_per_second_with_1_mol_per_L_of_etchant": {"ωB97M-V": 1.0, "PBE0-D3(BJ)": 1.5, "r²SCAN-D4": 3.5, "LC-ωPBE-D3(BJ)": -0.2, "ωB97M-V in C-PCM": 2.9}}], "net_reaction": {"about": "That bond's reaction with the neutral reagent, between separate molecules in the continuum with no explicit water, each at 1 mol/L but for water, which is pure. Against eight measured equilibria, ωB97M-V's net reactions are 28 kJ/mol (109%) too favourable for the four in which HF replaces a borate's OH, and 6 (47%) off on average for the rest.", "smiles": "O + [OH][Ge]([F])([GeH3])[GeH3] >> [GeH4] + [OH][Ge]([OH])([F])[GeH3]", "free_energy_at_25_C_kJ_per_mol": {"ωB97M-V": -24.2, "PBE0-D3(BJ)": -12.7, "r²SCAN-D4": -24.4, "LC-ωPBE-D3(BJ)": -20.5, "CCSD(T)": -19.8, "ωB97M-V in C-PCM": -25.9}, "energy_without_thermal_terms_by_ωB97M-V_kJ_per_mol": -6.3}, "other_saddles_or_held_points": {"about": "These are the structures' own B3LYP-D4 energies, with no thermal terms, above the reactants' complex. None is on the paths above.", "list": [{"between": ["the products' complex", "an intermediate with the bond broken and a new group on the centre"], "is_a_saddle": true, "energy_kJ_per_mol": 91.0, "changing_bonds_ang": ["Ge–H 1.85", "O–H 1.25"]}]}, "starts_in_the_search": 9153, "series": ["Ge(GeH₃)–GeH₃, with OH or F on the centre, in which what changes is the number of F groups on the centre", "Ge(GeH₃)(OH)F–GeH₃ with each etchant"], "structures_ang": {"the separate cluster": ["O -1.990 0.228 -0.799", "Ge -0.209 0.213 -0.445", "F 0.471 0.876 -2.003", "Ge 0.641 -2.082 -0.338", "Ge 0.172 1.975 1.207", "H -2.267 -0.562 -1.291", "H 2.178 -2.042 -0.369", "H 0.099 -2.859 -1.550", "H 0.154 -2.727 0.970", "H -0.319 1.479 2.577", "H 1.679 2.272 1.261", "H -0.609 3.229 0.779"], "the reactants' complex": ["O 0.075 0.812 -0.766", "Ge 1.082 -0.586 -0.441", "F 2.505 -0.401 -1.594", "Ge 0.002 -2.658 -1.188", "Ge 2.144 -0.497 1.768", "O -2.418 0.201 -0.048", "O -0.728 1.028 -3.282", "O -1.785 1.463 2.400", "O 0.336 2.702 1.033", "H -1.604 0.614 -3.294", "H -1.290 -2.872 -0.373", "H -0.367 -2.552 -2.682", "H 0.924 -3.876 -0.983", "H 3.195 -1.617 1.908", "H 1.074 -0.679 2.862", "H 2.834 0.868 1.966", "H -2.441 -0.768 -0.023", "H 0.281 1.987 0.317", "H -0.421 0.939 -2.329", "H -1.484 0.419 -0.351", "H -2.109 0.956 1.623", "H -1.010 1.946 2.035", "H 1.204 2.571 1.444"], "saddle 1": ["O 0.497 1.279 0.074", "Ge 0.270 -0.069 1.285", "F 0.191 1.198 2.690", "Ge -2.021 -0.879 1.482", "Ge 2.332 -1.171 1.992", "O -0.890 1.621 -3.330", "O 1.053 0.068 -2.271", "O -1.874 2.345 -0.727", "O 0.304 -1.463 -0.559", "H 0.871 -2.242 -0.456", "H -2.017 -2.411 1.651", "H -2.796 -0.528 0.195", "H -2.749 -0.248 2.688", "H 2.136 -2.700 1.971", "H 3.460 -0.807 1.005", "H 2.742 -0.734 3.412", "H -0.136 1.056 -3.013", "H 1.992 0.001 -2.492", "H 0.787 0.929 -0.814", "H -1.023 1.980 -0.367", "H -2.537 1.678 -0.492", "H 0.720 -0.824 -1.426", "H -1.313 1.924 -2.500"], "intermediate 1": ["O 0.200 2.205 -0.278", "Ge 0.824 0.436 0.067", "F 1.325 -1.641 0.568", "Ge 0.105 -0.540 -2.046", "Ge 3.127 0.838 0.758", "O -0.350 0.214 1.484", "O -2.492 2.203 -0.811", "O -0.722 -3.225 0.947", "O -2.829 -0.344 0.468", "H 0.430 2.810 0.444", "H -0.381 0.532 -3.045", "H -1.046 -1.537 -1.801", "H 1.277 -1.307 -2.689", "H 3.335 0.339 2.203", "H 3.489 2.339 0.703", "H 4.096 0.072 -0.164", "H -0.100 -0.607 1.938", "H -2.745 1.346 -0.408", "H -1.521 2.257 -0.628", "H -1.487 -2.633 0.906", "H 0.058 -2.629 0.786", "H -2.657 -0.951 -0.268", "H -1.935 -0.179 0.863"], "saddle 2": ["O -0.777 0.368 -2.533", "Ge -1.335 -0.805 -1.285", "F -2.994 -0.997 -1.975", "Ge -0.373 -3.031 -1.045", "Ge 2.022 -0.041 -0.478", "O -1.312 2.800 0.184", "O 0.660 2.343 2.074", "O -0.209 -0.279 2.368", "O -1.798 0.105 0.194", "H 0.166 0.537 -2.324", "H -1.488 -4.061 -1.300", "H 0.749 -3.151 -2.084", "H 0.164 -3.135 0.386", "H 2.152 -0.904 0.869", "H 2.501 1.327 0.219", "H 3.483 -0.428 -1.008", "H -1.538 1.840 0.103", "H 1.434 2.102 1.532", "H -0.023 2.596 1.405", "H 0.556 -0.758 2.002", "H 0.100 0.661 2.381", "H -1.231 -0.117 0.983", "H -0.910 3.029 -0.668"], "intermediate 2": ["O -0.093 1.937 0.587", "Ge 1.127 0.854 1.341", "F 2.053 2.026 2.335", "Ge 2.583 -0.422 -0.141", "Ge -0.110 1.188 -2.663", "O -0.414 -2.405 1.517", "O -1.931 -1.290 -0.451", "O -2.664 0.999 0.925", "O 0.287 -0.024 2.649", "H -0.063 1.847 -0.415", "H 3.506 -1.259 0.756", "H 3.375 0.580 -0.990", "H 1.676 -1.309 -1.000", "H -0.699 -0.307 -2.750", "H -1.021 1.740 -3.857", "H 1.148 0.859 -3.593", "H 0.388 -2.791 1.133", "H -1.434 -0.942 -1.216", "H -2.250 -0.483 0.022", "H -2.800 0.779 1.859", "H -1.761 1.399 0.889", "H -0.925 -2.052 0.743", "H 0.021 -0.924 2.321"], "saddle 3": ["O -0.298 -0.338 0.086", "Ge 0.097 0.956 -1.045", "F -1.044 0.685 -2.433", "Ge 2.347 1.055 -1.967", "Ge 1.552 -2.804 -0.221", "O -0.174 0.500 2.666", "O -2.977 -0.456 0.469", "O -2.310 2.012 1.646", "O -0.480 2.521 -0.387", "H 0.455 -1.370 -0.042", "H 2.453 2.285 -2.880", "H 2.572 -0.241 -2.758", "H 3.330 1.156 -0.792", "H 1.535 -3.553 -1.606", "H 1.384 -4.026 0.759", "H 3.095 -2.536 -0.071", "H -0.170 0.132 1.742", "H -3.402 -0.455 -0.402", "H -2.001 -0.495 0.277", "H -1.609 1.587 2.190", "H -2.741 1.236 1.222", "H -0.446 -0.239 3.230", "H -1.167 2.390 0.316"], "the products' complex": ["O 0.321 1.319 -0.700", "Ge -0.992 0.584 0.476", "F -2.474 0.102 1.697", "Ge 0.170 -1.440 1.178", "Ge -0.668 -1.956 -2.973", "O -0.851 2.121 1.468", "O 2.805 1.096 0.313", "O -2.243 0.629 -0.853", "O 1.701 2.348 2.584", "H 0.357 0.789 -1.511", "H -0.800 -2.635 1.234", "H 1.333 -1.778 0.224", "H 0.743 -1.209 2.592", "H -0.067 -3.123 -3.777", "H 0.405 -0.868 -2.792", "H -1.866 -1.371 -3.741", "H -1.494 2.059 2.191", "H 1.894 1.155 -0.092", "H 2.943 0.148 0.461", "H -3.074 0.277 -0.498", "H -1.128 -2.462 -1.598", "H 2.211 1.905 1.872", "H 0.778 2.307 2.245"]}, "run_times": ["search by a learned potential (OrbMol-v2) plus a model of solvation, 3 runs (11 to 23 atoms): 44 to 1,373 s each on 16 vCPUs (AMD EPYC).", "convergence of saddles, with the descents to their ends, by B3LYP-D4 in C-PCM water, in PySCF, 5 runs (23 atoms): 578 to 1,733 s each on 8 vCPUs (AMD EPYC, Intel Xeon).", "relaxation of the lowest candidates by B3LYP-D4 in C-PCM water, in PySCF, 4 runs (23 atoms): 431 to 534 s each on 8 vCPUs (AMD EPYC, Intel Xeon).", "vibrations by B3LYP-D4 in C-PCM water, in PySCF, 8 runs (12 to 23 atoms): 124 to 1,271 s each on 16 vCPUs (AMD EPYC).", "relaxation of the lowest candidates by B3LYP-D4 in C-PCM water, in PySCF, 5 runs (3 to 12 atoms): 17 to 233 s each on 4 vCPUs (AMD EPYC).", "vibrations by B3LYP-D4 in C-PCM water, in PySCF, 4 runs (3 to 11 atoms): 7 to 180 s each on 4 vCPUs (AMD EPYC).", "search by a learned potential (OrbMol-v2) plus a model of solvation, 3 runs (3 to 10 atoms): 10 to 206 s each on 4 vCPUs (AMD EPYC).", "def2-TZVPD single points in PySCF, in four functionals in SMD water, and in ωB97M-V also in C-PCM and a vacuum, 12 runs (3 to 23 atoms): 18 to 3,227 s each on 4 vCPUs (AMD EPYC, Intel Xeon)."]}